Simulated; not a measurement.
{"formula": "LaAuZnGa2", "space_group": "I-4m2", "property": "orbital make-up of the electronic states", "method": {"name": "r²SCAN, with Löwdin's projections of the states", "program": "our DFT code", "known_error": "In our tests on 61 crystals, our DFT code and VASP agreed within 0.05 eV on a centre and 1 point on a share nine times in ten, but another choice of orbitals often changes a share by 10 to 60% of itself, and typically moves a centre by 0.1 eV, or by 0.3 for an early metal's d and 0.7 for a metal's p."}, "notes": ["Our DFT code projects the states on free atoms' orbitals, made orthogonal by Löwdin's method, and our own script averages over energy, so counts and shares are approximate.", "A shell's centre is the mean energy of the middle 80% of its filled states, over all its element's atoms, and its marks are the means around their 10% and 90% points. Its count includes its share of the bonds, so a formally empty shell has one too.", "In our tests against measurement (in arXiv:1505.05245 and arXiv:2007.11150), r²SCAN put the d states of Zn and Cd 1.6 to 3.2 eV too high.", "Energies are from the Fermi level, and states are counted down to −12 eV, or −17 for La 5d, Zn 3d, Ga 4s and Ga 4p. A shell may have gaps between its marks, so its centre is a mean and needn't be a level. Weight in a distant band can pull a mark far out, and the centre too.", "Densities of states are of both spins, and are converged to about 5%, except beside narrow peaks and in dips. Those at the Fermi level are averaged over about 0.1 eV, so beside a steep edge they take in its tail.", "The rest of the states lies in shells that aren't named, such as most elements' outer s, or in no orbital, as between the atoms. Most metals' empty p shells aren't projected on, so their neighbours' counts and shares take in part of that weight.", "The d shell of La is wide enough to take in part of the neighbours' states, so its weight in the filled states and at the Fermi level can be too high.", "The f shell of La is empty in the free atom, so its count is mixed in from other states, and its weight in the filled states and at the Fermi level depends much on the projection.", "These states are calculated without spin–orbit coupling, which would split Au 5d."], "structure": {"cell": {"a": 4.369, "c": 10.559}, "sites": [["La", "2a", 0, 0, 0], ["Au", "2c", 0, 0.5, 0.25], ["Zn", "2d", 0, 0.5, 0.75], ["Ga", "4e", 0, 0, 0.3822]], "relaxed_in": "r²SCAN", "starting_structure": "a calculated one from the Alexandria database"}, "values": {"filled_shells": {"La 5d": {"electrons_per_atom": 2.2, "centre_eV": -2.22, "lower_mark_eV": -7.0, "upper_mark_eV": -0.3}, "La 4f": {"electrons_per_atom": 0.1, "centre_eV": -1.72, "lower_mark_eV": -5.5, "upper_mark_eV": -0.2}, "Au 5d": {"electrons_per_atom": 9.5, "centre_eV": -4.97, "lower_mark_eV": -6.0, "upper_mark_eV": -3.5}, "Zn 3d": {"electrons_per_atom": 9.9, "centre_eV": -7.4, "lower_mark_eV": -7.8, "upper_mark_eV": -7.0}, "Ga 4s": {"electrons_per_atom": 1.2, "centre_eV": -6.66, "lower_mark_eV": -8.9, "upper_mark_eV": -1.8}, "Ga 4p": {"electrons_per_atom": 2.6, "centre_eV": -2.71, "lower_mark_eV": -6.7, "upper_mark_eV": -0.5}}, "states_at_the_fermi_level_per_eV_per_atom": 0.34, "mean_states_per_eV_per_atom_in_ranges_from_the_fermi_level": {"−1.5 to 0 eV": 0.54, "−0.3 to 0 eV": 0.4, "0 to 0.3 eV": 0.33, "0 to 1.5 eV": 0.28}, "shares_at_the_fermi_level_percent": {"La 5d": 37, "Ga 4p": 37, "Au 5d": 5, "La 4f": 5, "Ga 4s": 5, "Zn 3d": 1, "the rest": 11}, "states_at_the_fermi_level_per_eV_per_atom_of_its_element": {"La 5d": 0.63, "La 4f": 0.083, "Au 5d": 0.085, "Zn 3d": 0.011, "Ga 4s": 0.041, "Ga 4p": 0.31}}, "ground_state": {"method": "r²SCAN", "program": "our DFT code", "energy_above_hull_meV_per_atom": 10, "magnetic_order": "none"}, "notes_on_the_results": {"notes": ["Within 1.5 eV of the Fermi level the density of states, per eV and atom and averaged over about 0.1 eV, is highest (0.76) at −0.90 eV. It stays above half of that from −1.58 to −0.12 eV, which reaches beyond those 1.5 eV. Within 1.5 eV of the Fermi level it is lowest (0.19) at +0.95 eV."]}, "run_times": {"this_property": ["Our DFT code, r²SCAN single point with density of states (5 atoms, 9×9×9 k-mesh, 16×16×16 k-mesh for the density of states): 55 s on 4 vCPUs (AMD EPYC)."]}}